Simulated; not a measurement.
{"formula": "Sc5Cu4Ga", "space_group": "P4/mmm", "property": "electric field gradients and quadrupole couplings", "method": {"name": "r²SCAN", "program": "dft", "known_error": "In our tests on 74 crystals, 83 quadrupole couplings of various elements lay typically 10% from the measured ones, and within 25% four times in five, though small ones can be far off."}, "notes": ["The gradients are for atoms at rest. Vzz is the tensor's principal value of largest size. A coupling is the size of eQVzz/h, for the isotope's tabulated quadrupole moment Q (Stone, IAEA, INDC(NDS)-0833, 2021). A site's number counts its element's sites in the structure's order."], "caution": "Some of these results are doubtful; see the notes after them.", "structure": {"cell": {"a": 3.245, "c": 16.434}, "sites": [["Sc", "1a", 0, 0, 0], ["Sc", "2g", 0, 0, 0.1971], ["Sc", "2g", 0, 0, 0.3932], ["Cu", "2h", 0.5, 0.5, 0.0972], ["Cu", "2h", 0.5, 0.5, 0.2964], ["Ga", "1d", 0.5, 0.5, 0.5]], "relaxed_in": "r²SCAN", "starting_structure": "a calculated one from the Alexandria database"}, "values": {"sites": {"Sc1": {"Vzz_1e21_V_per_m2": 0.03}, "Sc2": {"Vzz_1e21_V_per_m2": -0.58, "asymmetry": 0.0, "isotope": "45Sc", "quadrupole_coupling_size_MHz": 3.09, "highest_NQR_line_MHz": 0.663}, "Sc3": {"Vzz_1e21_V_per_m2": -0.08, "asymmetry": 0.0, "isotope": "45Sc", "quadrupole_coupling_size_MHz": 0.443, "highest_NQR_line_MHz": 0.095}, "Cu1": {"Vzz_1e21_V_per_m2": -0.01}, "Cu2": {"Vzz_1e21_V_per_m2": 0.84, "asymmetry": 0.0, "Vzz_axis": "along c", "isotope": "63Cu", "quadrupole_coupling_size_MHz": 4.48, "highest_NQR_line_MHz": 2.24}, "Ga": {"Vzz_1e21_V_per_m2": -3.83, "asymmetry": 0.0, "isotope": "69Ga", "quadrupole_coupling_size_MHz": 15.8, "highest_NQR_line_MHz": 7.92}}}, "ground_state": {"method": "r²SCAN", "program": "dft", "energy_above_hull_meV_per_atom": 10, "magnetic_order": "none"}, "notes_on_the_results": {"notes": ["At Cu1, a coarser mesh of k-points changes the gradient by 370%.", "By Löwdin's projections, Cu1's d orbitals hold 9.68 electrons, and dxy + dx²−y² − (dxz + dyz)/2 − dz² is 0.00, with z along the axis of Vzz; Cu2's d orbitals hold 9.68 electrons, and dxy + dx²−y² − (dxz + dyz)/2 − dz² is −0.01, with z along the axis of Vzz. These counts move charge from anions to cations, so they compare only between sites with like neighbours, and to about 0.03 electron. A positive imbalance makes Vzz more positive, but uneven p orbitals, which aren't counted, often outweigh it.", "At Sc1, Sc2, Sc3 and Ga, a coarser mesh of k-points may change the gradient by up to a quarter, or by 0.04 × 10²¹ V/m² where it is small.", "At Sc1 the asymmetry comes out as 0.00, and 45Sc's coupling and highest NQR line as 0.178 and 0.038 MHz. Only Vzz is given as a value, and it shows only that the gradient is near zero, since in a metal so small a one may be mostly the k-mesh's noise.", "At Cu1 the asymmetry comes out as 0.00, with Vzz along c, and 63Cu's coupling and highest NQR line as 0.042 and 0.021 MHz. Only Vzz is given as a value, and it shows only that the gradient is near zero, since in a metal so small a one may be mostly the k-mesh's noise."]}, "run_times": {"this_property": ["r²SCAN single point with electric field gradients, 2 runs (10 atoms): 11 s (1,176 k-points) and 22 s (2,352 k-points) on 16 vCPUs (AMD EPYC).", "r²SCAN single point (10 atoms, 484 k-points): 23 s on 4 vCPUs (AMD EPYC).", "Together these used 10 vCPU-minutes."]}}